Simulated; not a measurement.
{"formula": "CaRh2Si2", "space_group": "I4/mmm", "property": "Bader charges", "method": {"name": "r²SCAN, with Bader's analysis of the density", "program": "our DFT code", "known_error": "In our tests on over 100 crystals, our DFT code's and VASP's mean charges of an element differed by 0.01 e in the median, and by about 0.3 e at most, in perchlorates, where our DFT code's match a calculation with all the electrons."}, "notes": ["A Bader charge is not an oxidation state: in a salt it's usually smaller, and in an alloy it also counts how the atoms share the space.", "Our own script averages the atoms' charges, and gives any maximum of the density on a bond between two like atoms of a non-metal or metalloid to those atoms.", "Electrons between the atoms, as in an electride, count as an atom's unless the density has a maximum there."], "structure": {"cell": {"a": 4.074, "c": 10.001}, "sites": [["Ca", "2a", 0, 0, 0], ["Rh", "4d", 0, 0.5, 0.25], ["Si", "4e", 0, 0, 0.3727]], "relaxed_in": "r²SCAN", "starting_structure": "a calculated one from the Materials Project"}, "values": {"mean_charges_e": {"Ca": 1.41, "Rh": -1.04, "Si": 0.33}, "mean_basin_volumes_Å3": {"Ca": 12.8, "Rh": 19.9, "Si": 15.2}}, "ground_state": {"method": "r²SCAN", "program": "our DFT code", "energy_above_hull_meV_per_atom": 0, "magnetic_order": "none"}, "run_times": {"this_property": ["Our DFT code, r²SCAN single point with Bader charges (5 atoms, 1,125 k-points): 19 s on 4 vCPUs (Intel Xeon)."]}}